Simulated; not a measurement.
{"material": "Si₀.₉₀₆₂₅Sn₀.₀₉₃₇₅/Si₀.₇₅Ge₀.₂₅ on Si(001)", "family": "junctions of silicon, germanium and tin", "design": {"substrate": "Si", "face": "001", "first": "Si0.90625Sn0.09375", "second": "Si0.75Ge0.25"}, "junction": "Si₀.₉₀₆₂₅Sn₀.₀₉₃₇₅/Si₀.₇₅Ge₀.₂₅ on Si(001)", "substrate": "Si", "face": "001", "method": "VASP 6.6.1, with our DFT code for larger cells. Each layer is strained to the substrate's lattice and relaxed in r²SCAN+rVV10. Its band edges are HSE06's, plus the shift that spin–orbit coupling gives the valence edge in r²SCAN. A superlattice of the two, relaxed in r²SCAN, lines them up. An alloy's conduction edge is the centre of its lowest unfolded valley. An alloy's valence edge comes from the centre of its cell's three top levels, split again by the standard three-band formula, with its parents' calculated splitting under this strain and the cell's own strength of spin–orbit coupling. For both layers, our DFT code then relaxed the small cell and several random ones of 256 atoms in r²SCAN+rVV10, under the same strain, and calculated their levels in HSE06. The random cells' mean edges take the place of the small cell's. They are lined up with that cell by the mean potential at their atoms. The two programs' energies are matched at the small cell's highest filled and lowest empty levels, and our DFT code's unfolded weights are scaled to match VASP's in the small cell. The superlattice, the spin–orbit shift and the structures that are shown are the small cell's. In each random cell, the top levels that the strain leaves within 0.1 eV of the highest are averaged and split again, and a valley's centre leaves out levels over 1 eV above its median.", "check_against_measurements": {"summary": "Against 19 measured junctions on (001), the barrier for holes missed by 0.10 eV on average, which passed narrowly. Most were measured by only one laboratory each, 17 have pure silicon as one side, and only three differ in tin, by up to 10%. The four barriers for electrons all join silicon to alloys with at most 35% germanium, so those in germanium-rich or tin alloys are unchecked, as are junctions of germanium with its tin alloys, the (110) face and the gaps.", "properties": {"barrier for holes": {"bar": "met", "least_change_taken_as_resolved": "0.2 eV"}, "barrier for electrons": {"bar": "missed, with only four measured junctions against the six needed, though those were 0.05 eV off on average", "least_change_taken_as_resolved": "0.2 eV"}}}, "limits": "The atoms are at rest and the interfaces abrupt. Each layer is taken as coherent and uniform, whether or not it could be grown so. This method's gaps are mostly too small, by up to about 0.3 eV in cubic III–V compounds, 0.5 in cubic II–VI ones and 0.9 in ZnO, so it can close a narrow gap that is really open. The random cells' standard errors are only from the scatter between them, and their edges aren't known to have converged with their size. A widely spread valley's centre is only a rough stand-in for a band edge, since real states lie below it. It depends a little on how the two programs' energies are matched, and on how far up its levels are counted. Alloys of very unlike anions can have partly localised states above their valence edge. The check against measurements was made without the larger cells, so it doesn't test that step.", "definition": "A barrier is the step in energy that a carrier meets in passing from the first layer into the second, as the mean of the superlattice's two interfaces. For electrons it is the second layer's conduction edge less the first's, and for holes the first layer's valence edge less the second's.", "barriers_eV": {"HSE06": {"electrons": 0.119, "holes": 0.05}, "HSE06 with spin–orbit coupling": {"electrons": 0.119, "holes": 0.071}}, "alignment_as_calculated": "of type I, with both carriers in the first layer, though its smaller barrier is near enough to zero for the method's error to change the type", "first_layer": {"material": "Si0.90625Sn0.09375", "cell": "one special quasirandom structure of 32 atoms, and 4 random cells of 256 for its edges", "unstrained_a_by_Vegards_law_A": 5.535, "mean_strain_in_plane_percent": -1.86, "strain_along_growth_axis_percent": 1.33, "mean_tensile_stress_in_plane_GPa": -3.2, "mean_bond_lengths_A": {"Si–Si": 2.35, "Si–Sn": 2.509, "Sn–Sn": 2.676}, "band_gap_eV": {"HSE06": 0.809, "HSE06 with spin–orbit coupling": 0.749}, "standard_errors_of_the_random_cells_mean_eV": {"valence_edge": 0.012, "conduction_edge": 0.001, "gap": 0.012}, "HSE06_valleys_above_conduction_edge_eV": {"Δ": [0.0, 0.0, 0.29], "X": [0.13, 0.13, 0.4], "L": [1.02, 1.02, 1.02, 1.02], "Γ": [2.01]}, "splitting_of_top_two_valence_bands_from_its_parents_under_this_strain_eV": 0.089, "small_cells_own_highest_level_above_the_valence_edge_eV": 0.15, "structure_before_relaxing": {"cell_A": [[7.682, 0.0, 0.0], [0.0, 7.682, 0.0], [0.0, 0.0, 11.267]], "symbols": ["Si", "Si", "Si", "Si", "Si", "Si", "Si", "Si", "Si", "Si", "Si", "Si", "Si", "Si", "Si", "Si", "Si", "Si", "Si", "Si", "Si", "Si", "Sn", "Si", "Si", "Si", "Si", "Si", "Si", "Sn", "Si", "Sn"], "positions_A": [[0.0, 0.0, 0.704], [1.92, 0.0, 2.113], [1.92, 1.92, 3.521], [0.0, 1.92, 4.929], [0.0, 0.0, 6.338], [1.92, 0.0, 7.746], [1.92, 1.92, 9.155], [0.0, 1.92, 10.563], [0.0, 3.841, 0.704], [1.92, 3.841, 2.113], [1.92, 5.762, 3.521], [0.0, 5.762, 4.929], [0.0, 3.841, 6.338], [1.92, 3.841, 7.746], [1.92, 5.762, 9.155], [0.0, 5.762, 10.563], [3.841, 0.0, 0.704], [5.762, 0.0, 2.113], [5.762, 1.92, 3.521], [3.841, 1.92, 4.929], [3.841, 0.0, 6.338], [5.762, 0.0, 7.746], [5.762, 1.92, 9.155], [3.841, 1.92, 10.563], [3.841, 3.841, 0.704], [5.762, 3.841, 2.113], [5.762, 5.762, 3.521], [3.841, 5.762, 4.929], [3.841, 3.841, 6.338], [5.762, 3.841, 7.746], [5.762, 5.762, 9.155], [3.841, 5.762, 10.563]]}, "structure_after_relaxing": {"cell_A": [[7.682, 0.0, 0.0], [0.0, 7.682, 0.0], [0.0, 0.0, 11.217]], "symbols": ["Si", "Si", "Si", "Si", "Si", "Si", "Si", "Si", "Si", "Si", "Si", "Si", "Si", "Si", "Si", "Si", "Si", "Si", "Si", "Si", "Si", "Si", "Sn", "Si", "Si", "Si", "Si", "Si", "Si", "Sn", "Si", "Sn"], "positions_A": [[0.041, -0.013, 0.749], [1.9, -0.006, 2.157], [1.902, 1.899, 3.499], [0.021, 1.895, 4.871], [0.025, 0.003, 6.257], [1.903, 0.017, 7.688], [1.913, 1.918, 9.124], [0.132, 1.914, 10.645], [0.021, 3.867, 0.728], [1.899, 3.847, 2.162], [1.917, 5.78, 3.488], [0.034, 5.777, 4.86], [0.136, 3.828, 6.154], [1.898, 3.816, 7.678], [1.813, 5.757, 9.001], [0.036, 5.786, 10.529], [3.807, 0.085, 0.857], [5.784, 0.016, 2.134], [5.78, 1.919, 3.529], [3.82, 1.895, 4.874], [3.82, -0.02, 6.283], [5.783, -0.07, 7.583], [5.747, 1.817, 9.237], [3.691, 1.91, 10.662], [3.82, 3.76, 0.836], [5.782, 3.823, 2.133], [5.762, 5.76, 3.507], [3.803, 5.776, 4.858], [3.7, 3.847, 6.181], [5.775, 3.918, 7.581], [5.892, 5.884, 9.099], [3.829, 5.778, 10.526]]}}, "second_layer": {"material": "Si0.75Ge0.25", "cell": "one special quasirandom structure of 32 atoms, and 4 random cells of 256 for its edges", "unstrained_a_by_Vegards_law_A": 5.486, "mean_strain_in_plane_percent": -0.98, "strain_along_growth_axis_percent": 0.56, "mean_tensile_stress_in_plane_GPa": -1.6, "mean_bond_lengths_A": {"Ge–Ge": 2.42, "Si–Ge": 2.38, "Si–Si": 2.348}, "band_gap_eV": {"HSE06": 0.977, "HSE06 with spin–orbit coupling": 0.938}, "standard_errors_of_the_random_cells_mean_eV": {"valence_edge": 0.001, "conduction_edge": 0.001, "gap": 0.001}, "HSE06_valleys_above_conduction_edge_eV": {"Δ": [0.0, 0.0, 0.15], "X": [0.14, 0.14, 0.28], "L": [0.87, 0.87, 0.87, 0.87], "Γ": [2.11]}, "splitting_of_top_two_valence_bands_from_its_parents_under_this_strain_eV": 0.054, "small_cells_own_highest_level_above_the_valence_edge_eV": 0.006, "structure_before_relaxing": {"cell_A": [[7.682, 0.0, 0.0], [0.0, 7.682, 0.0], [0.0, 0.0, 11.074]], "symbols": ["Si", "Si", "Si", "Ge", "Ge", "Si", "Si", "Si", "Si", "Si", "Si", "Si", "Ge", "Si", "Ge", "Si", "Si", "Si", "Si", "Si", "Ge", "Si", "Si", "Si", "Si", "Ge", "Ge", "Si", "Si", "Ge", "Si", "Si"], "positions_A": [[0.0, 0.0, 0.692], [1.92, 0.0, 2.076], [1.92, 1.92, 3.461], [0.0, 1.92, 4.845], [0.0, 0.0, 6.229], [1.92, 0.0, 7.614], [1.92, 1.92, 8.998], [0.0, 1.92, 10.382], [0.0, 3.841, 0.692], [1.92, 3.841, 2.076], [1.92, 5.762, 3.461], [0.0, 5.762, 4.845], [0.0, 3.841, 6.229], [1.92, 3.841, 7.614], [1.92, 5.762, 8.998], [0.0, 5.762, 10.382], [3.841, 0.0, 0.692], [5.762, 0.0, 2.076], [5.762, 1.92, 3.461], [3.841, 1.92, 4.845], [3.841, 0.0, 6.229], [5.762, 0.0, 7.614], [5.762, 1.92, 8.998], [3.841, 1.92, 10.382], [3.841, 3.841, 0.692], [5.762, 3.841, 2.076], [5.762, 5.762, 3.461], [3.841, 5.762, 4.845], [3.841, 3.841, 6.229], [5.762, 3.841, 7.614], [5.762, 5.762, 8.998], [3.841, 5.762, 10.382]]}, "structure_after_relaxing": {"cell_A": [[7.682, 0.0, 0.0], [0.0, 7.682, 0.0], [0.0, 0.0, 11.033]], "symbols": ["Si", "Si", "Si", "Ge", "Ge", "Si", "Si", "Si", "Si", "Si", "Si", "Si", "Ge", "Si", "Ge", "Si", "Si", "Si", "Si", "Si", "Ge", "Si", "Si", "Si", "Si", "Ge", "Ge", "Si", "Si", "Ge", "Si", "Si"], "positions_A": [[0.004, 0.008, 0.696], [1.928, -0.003, 2.059], [1.948, 1.92, 3.406], [0.002, 1.912, 4.779], [0.003, -0.018, 6.235], [1.925, 0.024, 7.614], [1.925, 1.92, 8.973], [0.011, 1.918, 10.343], [0.024, 3.835, 0.669], [1.924, 3.845, 2.053], [1.925, 5.763, 3.429], [0.031, 5.769, 4.81], [0.024, 3.858, 6.206], [1.948, 3.817, 7.593], [1.928, 5.762, 8.978], [-0.015, 5.765, 10.369], [3.837, 0.003, 0.69], [5.754, 0.023, 2.045], [5.732, 1.9, 3.431], [3.836, 1.936, 4.802], [3.838, 0.006, 6.212], [5.757, -0.003, 7.631], [5.759, 1.901, 8.999], [3.832, 1.914, 10.348], [3.818, 3.839, 0.665], [5.759, 3.816, 2.037], [5.758, 5.783, 3.456], [3.81, 5.745, 4.829], [3.817, 3.833, 6.185], [5.732, 3.844, 7.61], [5.755, 5.782, 9.005], [3.857, 5.769, 10.373]]}}, "superlattice_before_relaxing": {"cell_A": [[7.682, 0.0, 0.0], [0.0, 7.682, 0.0], [0.0, 0.0, 33.375]], "symbols": ["Si", "Si", "Si", "Si", "Si", "Si", "Si", "Si", "Si", "Si", "Si", "Si", "Si", "Si", "Si", "Si", "Si", "Si", "Si", "Si", "Si", "Si", "Sn", "Si", "Si", "Si", "Si", "Si", "Si", "Sn", "Si", "Sn", "Si", "Si", "Si", "Si", "Si", "Si", "Si", "Si", "Si", "Si", "Si", "Si", "Si", "Si", "Si", "Si", "Si", "Si", "Si", "Ge", "Ge", "Si", "Si", "Si", "Si", "Si", "Si", "Si", "Ge", "Si", "Ge", "Si", "Si", "Si", "Si", "Si", "Ge", "Si", "Si", "Si", "Si", "Ge", "Ge", "Si", "Si", "Ge", "Si", "Si", "Si", "Si", "Si", "Ge", "Si", "Si", "Si", "Si", "Si", "Si", "Si", "Si", "Si", "Ge", "Ge", "Si"], "positions_A": [[0.041, 7.669, 0.749], [1.9, 7.676, 2.157], [1.902, 1.899, 3.499], [0.021, 1.895, 4.871], [0.025, 0.003, 6.257], [1.903, 0.017, 7.688], [1.913, 1.918, 9.124], [0.132, 1.914, 10.645], [0.021, 3.867, 0.728], [1.899, 3.847, 2.162], [1.917, 5.78, 3.488], [0.034, 5.777, 4.86], [0.136, 3.828, 6.154], [1.898, 3.816, 7.678], [1.813, 5.757, 9.001], [0.036, 5.786, 10.529], [3.807, 0.085, 0.857], [5.784, 0.016, 2.134], [5.78, 1.919, 3.529], [3.82, 1.895, 4.874], [3.82, 7.662, 6.283], [5.783, 7.612, 7.583], [5.747, 1.817, 9.237], [3.691, 1.91, 10.662], [3.82, 3.76, 0.836], [5.782, 3.823, 2.133], [5.762, 5.76, 3.507], [3.803, 5.776, 4.858], [3.7, 3.847, 6.181], [5.775, 3.918, 7.581], [5.892, 5.884, 9.099], [3.829, 5.778, 10.526], [0.041, 7.669, 11.966], [1.9, 7.676, 13.374], [1.902, 1.899, 14.716], [0.021, 1.895, 16.088], [0.021, 3.867, 11.946], [1.899, 3.847, 13.379], [1.917, 5.78, 14.705], [0.034, 5.777, 16.077], [3.807, 0.085, 12.074], [5.784, 0.016, 13.351], [5.78, 1.919, 14.746], [3.82, 1.895, 16.091], [3.82, 3.76, 12.054], [5.782, 3.823, 13.351], [5.762, 5.76, 14.724], [3.803, 5.776, 16.075], [0.004, 0.008, 17.521], [1.928, 7.679, 18.885], [1.948, 1.92, 20.232], [0.002, 1.912, 21.605], [0.003, 7.664, 23.06], [1.925, 0.024, 24.44], [1.925, 1.92, 25.798], [0.011, 1.918, 27.169], [0.024, 3.835, 17.495], [1.924, 3.845, 18.879], [1.925, 5.763, 20.254], [0.031, 5.769, 21.635], [0.024, 3.858, 23.031], [1.948, 3.817, 24.418], [1.928, 5.762, 25.804], [7.667, 5.765, 27.194], [3.837, 0.003, 17.516], [5.754, 0.023, 18.87], [5.732, 1.9, 20.257], [3.836, 1.936, 21.628], [3.838, 0.006, 23.038], [5.757, 7.679, 24.457], [5.759, 1.901, 25.825], [3.832, 1.914, 27.174], [3.818, 3.839, 17.49], [5.759, 3.816, 18.863], [5.758, 5.783, 20.282], [3.81, 5.745, 21.654], [3.817, 3.833, 23.01], [5.732, 3.844, 24.436], [5.755, 5.782, 25.831], [3.857, 5.769, 27.199], [0.004, 0.008, 28.554], [1.928, 7.679, 29.918], [1.948, 1.92, 31.265], [0.002, 1.912, 32.638], [0.024, 3.835, 28.528], [1.924, 3.845, 29.912], [1.925, 5.763, 31.288], [0.031, 5.769, 32.668], [3.837, 0.003, 28.549], [5.754, 0.023, 29.903], [5.732, 1.9, 31.29], [3.836, 1.936, 32.661], [3.818, 3.839, 28.523], [5.759, 3.816, 29.896], [5.758, 5.783, 31.315], [3.81, 5.745, 32.688]]}, "superlattice_after_relaxing": {"cell_A": [[7.682, 0.0, 0.0], [0.0, 7.682, 0.0], [0.0, 0.0, 33.375]], "symbols": ["Si", "Si", "Si", "Si", "Si", "Si", "Si", "Si", "Si", "Si", "Si", "Si", "Si", "Si", "Si", "Si", "Si", "Si", "Si", "Si", "Si", "Si", "Sn", "Si", "Si", "Si", "Si", "Si", "Si", "Sn", "Si", "Sn", "Si", "Si", "Si", "Si", "Si", "Si", "Si", "Si", "Si", "Si", "Si", "Si", "Si", "Si", "Si", "Si", "Si", "Si", "Si", "Ge", "Ge", "Si", "Si", "Si", "Si", "Si", "Si", "Si", "Ge", "Si", "Ge", "Si", "Si", "Si", "Si", "Si", "Ge", "Si", "Si", "Si", "Si", "Ge", "Ge", "Si", "Si", "Ge", "Si", "Si", "Si", "Si", "Si", "Ge", "Si", "Si", "Si", "Si", "Si", "Si", "Si", "Si", "Si", "Ge", "Ge", "Si"], "positions_A": [[-0.006, 7.66, 0.744], [1.933, 7.684, 2.054], [1.937, 1.885, 3.442], [0.026, 1.889, 4.799], [0.031, 0.009, 6.219], [1.9, 0.021, 7.671], [1.912, 1.918, 9.114], [0.139, 1.913, 10.645], [-0.001, 3.854, 0.758], [1.933, 3.83, 2.102], [1.929, 5.787, 3.416], [0.052, 5.778, 4.82], [0.143, 3.818, 6.109], [1.892, 3.811, 7.659], [1.81, 5.758, 8.983], [0.04, 5.792, 10.521], [3.85, -0.003, 0.709], [5.752, -0.014, 2.116], [5.749, 1.914, 3.484], [3.819, 1.89, 4.863], [3.817, 7.659, 6.271], [5.79, 7.614, 7.563], [5.746, 1.815, 9.234], [3.683, 1.907, 10.665], [3.844, 3.834, 0.723], [5.752, 3.845, 2.12], [5.754, 5.757, 3.512], [3.788, 5.777, 4.839], [3.696, 3.847, 6.164], [5.784, 3.915, 7.558], [5.896, 5.886, 9.085], [3.826, 5.784, 10.52], [0.055, 7.669, 11.975], [1.892, 7.673, 13.433], [1.886, 1.931, 14.752], [0.002, 1.923, 16.143], [0.026, 3.873, 11.937], [1.891, 3.86, 13.39], [1.91, 5.76, 14.775], [-0.017, 5.767, 16.117], [3.789, 0.086, 12.093], [5.788, 0.025, 13.341], [5.795, 1.926, 14.742], [3.837, 1.926, 16.079], [3.814, 3.764, 12.055], [5.788, 3.824, 13.337], [5.767, 5.764, 14.699], [3.854, 5.765, 16.09], [-0.005, -0.0, 17.503], [1.936, 7.676, 18.848], [1.952, 1.92, 20.206], [0.002, 1.912, 21.588], [0.003, 7.666, 23.062], [1.924, 0.025, 24.453], [1.925, 1.92, 25.82], [0.013, 1.917, 27.196], [0.018, 3.849, 17.482], [1.931, 3.852, 18.852], [1.931, 5.767, 20.238], [0.033, 5.772, 21.625], [0.026, 3.858, 23.029], [1.948, 3.815, 24.429], [1.928, 5.761, 25.823], [7.668, 5.763, 27.223], [3.843, 0.004, 17.456], [5.743, 0.02, 18.847], [5.726, 1.901, 20.237], [3.834, 1.936, 21.62], [3.837, 0.009, 23.045], [5.757, 7.68, 24.472], [5.758, 1.9, 25.849], [3.829, 1.911, 27.206], [3.821, 3.845, 17.446], [5.75, 3.825, 18.845], [5.749, 5.787, 20.274], [3.806, 5.747, 21.657], [3.815, 3.832, 23.014], [5.731, 3.843, 24.448], [5.754, 5.782, 25.855], [3.855, 5.769, 27.232], [0.008, 0.006, 28.587], [1.92, 7.677, 29.973], [1.942, 1.92, 31.329], [-0.004, 1.918, 32.725], [0.027, 3.832, 28.564], [1.923, 3.841, 29.961], [1.918, 5.756, 31.349], [0.023, 5.755, 32.75], [3.833, 0.003, 28.595], [5.762, 0.022, 29.943], [5.74, 1.897, 31.338], [3.845, 1.917, 32.717], [3.814, 3.836, 28.561], [5.76, 3.81, 29.935], [5.766, 5.778, 31.356], [3.82, 5.756, 32.735]]}, "run_times": ["r²SCAN+rVV10 relaxation of the 32-atom cell in our DFT code, 2 runs (32 atoms): 9 to 22 s each on 16 vCPUs (AMD EPYC, Intel Xeon).", "HSE06 levels of the 32-atom cell in our DFT code, 2 runs (32 atoms): 17 to 22 s each on 16 vCPUs (AMD EPYC).", "r²SCAN+rVV10 relaxation of a random cell of 256 atoms in our DFT code, 8 runs (256 atoms): 56 to 146 s each on 32 vCPUs (AMD EPYC, Intel Xeon).", "HSE06 levels of a random cell of 256 atoms in our DFT code, 4 runs (256 atoms): 17 to 18 s each on one H200.", "HSE06 levels of a random cell of 256 atoms in our DFT code, 4 runs (256 atoms): 16 to 18 s each on one H100."]}